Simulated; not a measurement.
{"formula": "PdTe2", "space_group": "P-3m1", "property": "relaxed structure and ground state", "method": {"name": "revPBE+D3", "program": "dft", "in_general": "The crystal is relaxed with density functional theory in a plane-wave PAW code, using revPBE+D3, with spin. That is revPBE, a GGA functional, with the D3(BJ) correction for dispersion forces. DFT starts from a learned potential's guess (PET-MAD or PET-OMat) where that lies near the starting structure, and from the starting structure too where the guess goes far. A few collinear magnetic orders are tried wherever a moment survives, and the relaxation keeps the starting symmetry unless such an order lowers it. All this is at 0 K, for perfectly ordered crystals, without zero-point energy, spin–orbit coupling or a Hubbard U."}, "values": {"volume_Å3_per_atom": 23.21, "density_g_per_cm3": 8.62, "formation_energy_eV_per_atom": -0.347, "band_gap_eV": 0.0, "magnetic_order": "none"}, "structure": {"cell": {"a": 4.023, "c": 4.969}, "sites": [["Pd", "1a", 0, 0, 0], ["Te", "2d", "1/3", "2/3", 0.2772]], "relaxed_in": "revPBE+D3", "starting_structure": "a measured one from the Crystallography Open Database", "before_relaxation": {"space_group": "P-3m1", "cell": {"a": 4.024, "c": 5.113}, "sites": [["Pd", "1a", 0, 0, 0], ["Te", "2d", "1/3", "2/3", 0.2663]]}}, "measured": ["Measured at 113 K: a = 4.024 Å and c = 5.113 Å (Pell et al., Acta Crystallographica C, 1996; COD 2004955). The relaxed volume is 2.9% smaller. In the measured cell, the relaxed fractional coordinates put every atom within 0.06 Å of its measured place."], "notes_on_the_results": {"notes": ["Relaxed PdTe₂: space group P-3m1, 3 atoms in the primitive cell, 23.21 Å³ per atom, 8.62 g/cm³", "Neighbours: Pd has 6 Te at 2.70 Å [PdTe₆ octahedron, angles 84 to 96°]. Te has 3 Pd at 2.70 Å and 3 Te at 3.21 Å.", "Formation energy: −0.347 eV per atom, from fcc Pd (space group Fm-3m) and trigonal Te (space group P3_121).", "Magnetism: no moments. No lower state came from starting with parallel spins.", "Band gap (revPBE+D3): none, so it is a metal. The density of states at the Fermi level, averaged over about 0.1 eV, is 0.47 per eV per atom."]}, "run_times": {"this_calculation": ["revPBE+D3 single point, 4 runs (3 atoms): from 4 s (144 k-points, spin-polarised) to 10 s (525 k-points, spin-polarised, light settings) on 4 vCPUs, summing to 25 s.", "revPBE+D3 relaxation (3 atoms, 486 k-points, 8 steps): 8 s on 4 vCPUs (AMD EPYC).", "revPBE+D3 relaxation (3 atoms, 3,888 k-points, 5 steps): 8 s on 16 vCPUs (AMD EPYC).", "revPBE+D3 single point with band energies (3 atoms, 800 k-points, bands at 359 k-points): 6 s on 4 vCPUs (AMD EPYC).", "s-dftd3, D3 dispersion energies at several volumes (3 atoms): 1 s on 4 vCPUs (AMD EPYC).", "Together these used 4.8 vCPU-minutes."]}}